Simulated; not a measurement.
{"fragment": "CH2C(C)CH2", "formula": "C4H4", "face": "Ru(0001)", "about": "Part of a network of reactions for the thermal atomic layer deposition of Ru on itself. The slab was cut from the crystal at rev-vdW-DF2's lattice (a = 2.711, c = 4.276 Å), and is 6.4 Å thick, with its lowest 50% of atoms held. In rev-vdW-DF2's tests of this slab with Cl, CO and an adatom, a finer k-mesh than the energies' moved an energy of adsorption by up to 0.01 eV (0.5%), a wider cell (where the site was the same) by 0.01 eV (0.6%), and more held layers by 0.07 eV (3.3%), where the percentages are of those energies' mean size.", "method": "Plane-wave PAW DFT. rev-vdW-DF2 made the structures and vibrations, from starts that learned potentials proposed, and r²SCAN+rVV10, optB88-vdW and RPBE are single points on those structures. optB88-vdW is close kin to rev-vdW-DF2, so their agreement shows little, and RPBE has no dispersion, so it binds large fragments too weakly. A star marks what is adsorbed. Each fragment is alone in its cell on a clean face, where a film that grows is crowded and rough. Energies are electronic, with no zero-point energy unless they say so. The slab is Ru64, with its lowest 32 atoms held, in a cell of 1.02 nm² by 22.5 Å, with a dipole correction. Its k-mesh is 2×2 shifted for structures and 3×3 shifted for energies, which are extrapolated from a Gaussian smearing of 0.2 eV. Each energy had a search for lower electronic states. rev-vdW-DF2's also tested for a magnet, and the other methods have spin only where it found one. Free molecules and solids were relaxed in rev-vdW-DF2 too, in cells and meshes of their own, and each method has one cutoff for them and the slab. Atoms count as bonded within 1.22 times the sum of their covalent radii plus 0.1 Å, and hollows of different stacking aren't told apart. Wavenumbers are with the slab held still, so by the reduced mass the stretch of a bond to one of its atoms is too low, by up to about half where that atom is much the lighter.", "search": "The learned potential PET-MAD relaxed 56 starts, which were made by docking it at random sites. It then tried 32 changes to the lowest. Another learned potential relaxed 96 more starts. DFT relaxed 3 of the proposed structures.", "known_errors": ["Against 9 binding energies of H, O and small molecules on Ru, Rh and Ir, derived from measurements, the mean absolute error was 0.33 eV (29% of the mean size) in rev-vdW-DF2, 0.49 (43%) in r²SCAN+rVV10, 0.33 (29%) in optB88-vdW and 0.29 (25%) in RPBE. In rev-vdW-DF2, all of them were too strong. RPBE's error is mostly that of NH₃ and two alkanes, which it binds too weakly or not at all. In rev-vdW-DF2, 7 differences between them of over 0.2 eV (0.61 on average) were 25% off, and 100% had the right sign. So rev-vdW-DF2 missed our pass mark (0.2 eV and 25%, with differences under 50% off and 85% right in sign). Trends between faces are barely tested. No measured case had a halogen, a precursor or a large ligand, or was on Mo or a compound.", "A random 75 early fragments were searched again, about three times as hard and from another seed. In rev-vdW-DF2 that found a state over 0.1 eV lower (3% of a mean formation energy) in 6 of them, by at most 0.8 eV. The larger ones among them had had about 50 to 65 starts on PET-MAD, where later ones have 112."], "first_starts_that_became_something_else_on_PET-MAD": {"CH2CCH2C*": 2, "cyclo[C(C)CH2CH2]*": 1}, "formation_energy_eV": {"reaction": "4 CH4(g) → CH2C(C)CH2* + 6 H2(g)", "rev-vdW-DF2": 3.2, "r²SCAN+rVV10": 3.51, "optB88-vdW": 3.3, "RPBE": 4.75, "range": "1.55 eV, 42% of their mean size (0.31 eV without RPBE)", "signs": "agree"}, "in_rev-vdW-DF2": {"bonded": "C to 3 Ru; C to 1 Ru (×3)", "bonds_to_the_slab_Å": {"C1–Ru(s)": [1.99, 2.01, 2.13], "C2–Ru(s)": [2.18], "C3–Ru(s)": [2.27], "C6–Ru(s)": [2.21]}, "own_bonds_Å": {"C1–C2": 1.46, "C2–C3": 1.43, "C3–H4": 1.09, "C3–H5": 1.09, "C2–C6": 1.48, "C6–H7": 1.1, "C6–H8": 1.1}, "bader_charge_e": -0.72, "bader_charges_e": {"C1": -0.52, "C2": -0.04, "C3": -0.14, "H4": 0.05, "H5": 0.04, "C6": -0.16, "H7": 0.02, "H8": 0.03}, "work_function_eV": {"clean": 5.3, "with_it": 4.86}, "d_band_centre_of_the_bonded_atoms_when_clean_eV": -1.46, "largest_move_of_a_slab_atom_Å": 0.14, "wavenumbers_cm-1": "105 186 246 325 375 403 491 586 618 624 730 857 881 935 974 1019 1235 1282 1391 1422 2960 3017 3027 3100", "poses_and_their_eV_above_it_on_the_structures_mesh": [["C to 3 Ru; C to 1 Ru (×3)", 0.0], ["C to 3 Ru; C to 1 Ru (×2); C to 2 Ru", 0.18], ["C to 3 Ru; C to 1 Ru (×3)", 0.28]], "structure_Å": "C1 0.00 0.00 1.25; C2 0.49 1.10 2.06; C3 -0.44 2.16 2.29; H4 -1.48 1.90 2.51; H5 -0.08 3.10 2.72; C6 1.96 1.30 2.18; H7 2.23 2.19 2.77; H8 2.50 0.41 2.53; Ru(s) -1.50 -0.70 0.11; Ru(s) 1.36 -0.77 0.02; Ru(s) -0.11 1.77 0.08; Ru(s) 2.60 1.67 0.10"}, "run_times": ["a search for a fragment's poses with the learned potential PET-MAD (72 atoms): 170 s on 16 vCPUs (AMD EPYC).", "relaxations with a learned potential, and not DFT (72 atoms): 13 s on one shared H100.", "rev-vdW-DF2 relaxation of a slab, 4 runs (64 to 72 atoms): 29 to 73 s each on 16 vCPUs (AMD EPYC).", "rev-vdW-DF2 single point on a slab, with a search for lower electronic states, 3 runs (64 to 72 atoms): 16 to 310 s each on 16 vCPUs (AMD EPYC).", "r²SCAN+rVV10 single point on a slab, with a search for lower electronic states, 2 runs (64 to 72 atoms): 130 to 142 s each on 16 vCPUs (AMD EPYC).", "optB88-vdW single point on a slab, with a search for lower electronic states, 2 runs (64 to 72 atoms): 32 to 50 s each on 16 vCPUs (AMD EPYC).", "RPBE single point on a slab, with a search for lower electronic states, 2 runs (64 to 72 atoms): 24 to 32 s each on 16 vCPUs (AMD EPYC).", "rev-vdW-DF2 force constants of an adsorbate by finite differences in the DFT code, 2 runs (72 atoms): 255 to 268 s each on 16 vCPUs (AMD EPYC)."]}